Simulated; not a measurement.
{"formula": "NbMn4Ru", "space_group": "F-43m", "property": "Mössbauer parameters", "of": {"nucleus": "99Ru"}, "method": {"name": "r²SCAN", "program": "dft", "known_error": "In our tests its isomer shifts missed 11 measured ones by 0.06 mm/s on average, of a range of 1.9."}, "notes": ["The parameters are for atoms at rest. Velocities are for the γ ray of 89.4 keV. The coupling is eQVzz, for the excited level's tabulated quadrupole moment Q of +231 mb (Stone, IAEA, INDC(NDS)-0833, 2021).", "The hyperfine field rests on the calculated magnetic order, leaves out its orbital and dipolar parts, which can be as large, and isn't given as a value. In our tests on two oxides, with parallel spins, it was 0.9 and 2.9 times the measured one.", "The isomer shift is against Ru metal, from the density at the nucleus by a straight line that is fitted to the measured shifts of 11 sites. Four of those are complex ions, which we calculated in salts of our own choice. We haven't compared this nucleus's calculated couplings with measured ones.", "The gradients are those of the magnetic state, whose order, uneven filling of the orbitals or slight distortion can give a site a gradient or an asymmetry that the structure's symmetry forbids.", "The remaining notes are on the crystal's structure and ground state.", "r²SCAN can give a metal moments that are too large, or that the real one lacks, and can choose the wrong order."], "caution": "The crystal's structure or ground state is in some doubt; see the notes after the results.", "values": {"sites": {"Ru": {"isomer_shift_mm_per_s": -0.17, "quadrupole_coupling_mm_per_s": -0.07, "Vzz_1e21_V_per_m2": -0.96, "asymmetry": 0, "Vzz_axis": "along ⟨100⟩", "contact_hyperfine_field_T": null}}}, "structure": {"cell": {"a": 6.843}, "sites": [["Nb", "4a", 0, 0, 0], ["Mn", "16e", 0.6246, 0.6246, 0.6246], ["Ru", "4c", 0.25, 0.25, 0.25]], "relaxed_in": "r²SCAN", "starting_structure": "a calculated one from the Alexandria database"}, "ground_state": {"method": "r²SCAN", "program": "dft", "energy_above_hull_meV_per_atom": 150, "magnetic_order": "antiferromagnetic"}, "notes_on_the_results": {"notes": ["At Ru the calculation gives a contact hyperfine field of zero.", "By Löwdin's projections, Ru's d orbitals hold 7.39 electrons, and dxy + dx²−y² − (dxz + dyz)/2 − dz² is 0.00, with z along the axis of Vzz. These counts move charge from anions to cations, so they compare only between sites with like neighbours, and to about 0.03 electron. A positive imbalance makes Vzz more positive, but uneven p orbitals, which aren't counted, often outweigh it.", "The structure's symmetry would allow no gradient at Ru, but the magnetic order, or a distortion too slight to be shown, breaks that symmetry.", "The remaining notes are on the crystal's structure and ground state.", "Another structure of this formula, one from our own calculations in space group P-6m2, lies 28 meV per atom below the crystal.", "In its magnetic order, a distortion strains the crystal by up to 2.1%, which is averaged out in the structure that is given."]}, "run_times": {"this_property": ["r²SCAN single point with electric field gradients, 2 runs (6 atoms, spin-polarised): 78 s (13×13×13 k-mesh) and 89 s (17×17×17 k-mesh) on 16 vCPUs (AMD EPYC).", "r²SCAN single point (6 atoms, 10×10×10 k-mesh, spin-polarised): 2.5 min on 4 vCPUs (AMD EPYC).", "Together these used 55 vCPU-minutes."]}}